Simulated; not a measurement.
{"formula": "Sn3N4", "space_group": "Fd-3m", "property": "Mössbauer parameters", "of": {"nucleus": "119Sn"}, "method": {"name": "r²SCAN", "program": "dft", "known_error": "In our tests its isomer shifts missed 27 measured ones by 0.12 mm/s on average, and its splittings were typically a quarter off, and too large for tin(II)."}, "notes": ["The parameters are for atoms at rest. Velocities are for the γ ray of 23.87 keV. The splitting has the sign of eQVzz, for the excited level's tabulated quadrupole moment Q of −132 mb (Stone, IAEA, INDC(NDS)-0833, 2021). A site's number counts its element's sites in the structure's order.", "The isomer shift is against CaSnO₃ or SnO₂, from the density at the nucleus by a straight line that is fitted to the measured shifts of 27 sites. How well it ranks similar crystals hasn't been tested.", "Spin–orbit coupling is left out, which can move the gradients at and beside Sn. In our tests it moved some heavy elements' by next to nothing, and Bi's in Bi₂Se₃ by over half."], "values": {"sites": {"Sn1": {"isomer_shift_mm_per_s": 0.94, "quadrupole_splitting_mm_per_s": 0}, "Sn2": {"isomer_shift_mm_per_s": 0.56, "quadrupole_splitting_mm_per_s": 0.08, "Vzz_1e21_V_per_m2": -0.97, "asymmetry": 0, "Vzz_axis": "along ⟨111⟩"}}, "mean_isomer_shift_mm_per_s": 0.68}, "structure": {"origin_choice": 2, "cell": {"a": 9.037}, "sites": [["Sn", "8a", 0.125, 0.125, 0.125], ["Sn", "16d", 0.5, 0.5, 0.5], ["N", "32e", 0.259, 0.259, 0.259]], "relaxed_in": "r²SCAN", "starting_structure": "a calculated one from the Materials Project"}, "ground_state": {"method": "r²SCAN", "program": "dft", "energy_above_hull_meV_per_atom": 89, "magnetic_order": "none"}, "notes_on_the_results": {"notes": ["By Löwdin's projections, Sn1's valence shell holds 1.00 s and 1.66 p electrons; Sn2's valence shell holds 0.92 s and 1.70 p electrons, of which the p orbital along the axis of Vzz holds 0.56 electrons, and the two across it 0.57 each on average. These counts move charge from anions to cations, so they compare only between sites with like neighbours, and to about 0.03 electron. In our tests an imbalance of under 0.2 electron followed the gradient poorly. In a few test crystals an s electron was worth about +3.6 mm/s of shift, and a p electron −0.4.", "The remaining notes are on the crystal's structure and ground state.", "At its size, the gap in r²SCAN is typically 20 to 40% too narrow, by our tests, and can be under half the real one."]}, "run_times": {"this_property": ["r²SCAN single point with electric field gradients (14 atoms, 6×6×6 k-mesh): 5 s on 4 vCPUs (AMD EPYC).", "r²SCAN single point (14 atoms, 6×6×6 k-mesh): 7 s on 4 vCPUs (AMD EPYC).", "Together these used 48 vCPU-seconds."]}}